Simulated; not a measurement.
{"material": "amorphous Ta₅₈Si₁₉Ti₁₆Hf₇ oxide", "nominal_atomic_percent": {"Hf": 2.13, "O": 69.6, "Si": 5.78, "Ta": 17.63, "Ti": 4.86}, "how_its_cells_were_made": "The learned potential PET-MAD-S 1.6 cooled 6 melts of about 102 atoms (starting temperature 3900 to 4500 K) at 86 to 99 K/ps, with its pressure corrected to DFT's, to 45% of their starting temperature, and then to 300 K in a few ps. VASP, in r²SCAN+rVV10 without spin, then relaxed each glass's atoms and volume at 0 K. Springs kept the hot anions from pairing. So fast a quench leaves more disorder than a real glass has, and the composition may really crystallise or unmix.", "cells": 6, "density": {"method": "The volume that VASP's r²SCAN+rVV10 gave after the learned potential's quench.", "known_error": "It was 4% from the measured density (root mean square) in 45 oxide glasses and dense films.", "g_per_cm3": 6.15}, "thermal_conductivity": {"method": "Calculated by the harmonic theory of Allen and Feldman, in r²SCAN+rVV10 without spin, by our plane-wave PAW DFT code. That relaxed each cell's atoms again at its volume, to 0.003 eV/Å, and found its force constants by perturbation theory, at 500 eV and Γ. They were interpolated to 4×4×4 wavevectors, with the long-ranged forces of the Born charges. A mode's diffusivity sums its couplings to the others by the heat flux, and we gave that sum's delta function a Gaussian's standard deviation of 1.1 to 1.2 meV, which is four spacings of the lower half of the modes. The modes have Bose–Einstein statistics, and the structure is frozen at every temperature. Anharmonicity, the long free paths of sound waves, any electrons' heat and a film's interfaces are left out.", "known_error": "It usually reads low, and it failed its check on films. For about 55 bulk oxide glasses at room temperature, it gave a median 0.8 of the measured value, and 0.65 to 1.1 for eight in ten. About a quarter of those were measured as diffusivities, which we multiplied by our own heat capacities. For 19 oxide and nitride films the median was 0.8 too, but that range was 0.5 to 1.6, and it predicted the changes between one laboratory's films no better than assuming none. In–Zn and In–Ga–Zn oxides read 0.45 to 0.75, and no oxide of Hf or Zr could be checked. Other temperatures are nearly unchecked, and the cold values can be much lower still, as Si₃N₄'s was at 100 K.", "numerical_tests": "In tests on three to fourteen oxide cells each, other k-points, a higher cutoff or HSE06 moved the value at 300 K by under 2%. Twice the atoms moved Al₂O₃'s by 2%, and SiO₂'s by −1 ± 8%. VASP's force constants, with our own sum, agreed within 3% in two cells.", "at_300_k_w_per_m_k": 0.692, "its_standard_error_over_the_cells": 0.01, "by_cell_at_300_k_w_per_m_k": {"1": 0.75, "2": 0.668, "3": 0.701, "4": 0.669, "5": 0.668, "6": 0.697}, "thermal_diffusivity_at_300_k_mm2_per_s": 0.323, "by_temperature_w_per_m_k": {"100 K": 0.355, "150 K": 0.48, "200 K": 0.571, "250 K": 0.64, "300 K": 0.692, "400 K": 0.763, "500 K": 0.806, "600 K": 0.833}}, "minimum_thermal_conductivity": {"method": "Cahill and Pohl's formula, for comparison, with the speeds of sound from Voigt's averages of VASP's r²SCAN+rVV10 elastic constants. For those a learned potential proposed how the ions follow a strain.", "known_error": "For about 75 oxides and nitrides, the value at 300 K was a median 1.0 times the measured one, and 0.7 to 1.6 for eight in ten. Such cells' Young's moduli average about a fifth under the measured ones, so the speeds are probably a tenth low.", "longitudinal_and_transverse_speeds_km_per_s": [4.31, 2.46], "at_300_k_w_per_m_k": 0.83, "at_high_temperature_w_per_m_k": 0.9}, "thermodynamics": {"method": "Our harmonic sums over the same r²SCAN+rVV10 modes of our DFT code, at constant volume.", "known_error": "They weren't checked against measurements. They leave out anharmonicity, expansion, the glass transition and the configurational entropy.", "heat_capacity_j_per_g_k": {"100 K": 0.145, "150 K": 0.216, "200 K": 0.272, "250 K": 0.315, "300 K": 0.349, "400 K": 0.394, "500 K": 0.423, "600 K": 0.44}, "vibrational_entropy_at_300_k_j_per_k_and_mole_of_atoms": 18.9, "zero_point_energy_mev_per_atom": 77.7}, "vibrations": {"method": "Our sums over the same harmonic r²SCAN+rVV10 modes and Allen–Feldman diffusivities of our DFT code, with the cells pooled. A participation ratio is 1 where all atoms share a mode's energy equally.", "known_error": "They weren't checked against measurements. In four cells of various glasses, VASP's wavenumbers agreed within about 5 cm⁻¹ (root mean square). So small a cell describes the lowest band poorly, and overstates a localised mode's participation ratio.", "columns": ["per cent of the modes", "their mean diffusivity in mm²/s", "per cent of the conductivity at 300 K", "their mean participation ratio at Γ", "per cent of the infrared intensity at Γ, by the Born charges of every cell"], "by_wavenumber_per_cm": {"0 to 100": [9.7, 0.553, 23.1, 0.23, 0.5], "100 to 200": [16.2, 0.36, 24.4, 0.36, 3.9], "200 to 300": [15.7, 0.314, 19.1, 0.4, 9.7], "300 to 400": [14.0, 0.268, 13.0, 0.36, 12.5], "400 to 500": [11.3, 0.199, 6.8, 0.28, 11.2], "500 to 600": [8.0, 0.187, 3.8, 0.19, 14.0], "600 to 700": [8.0, 0.241, 4.0, 0.21, 17.6], "700 to 800": [4.6, 0.332, 2.5, 0.19, 11.0], "800 to 900": [4.3, 0.35, 1.9, 0.19, 7.4], "900 to 1000": [4.7, 0.209, 1.0, 0.14, 6.3], "1000 to 1100": [2.8, 0.186, 0.4, 0.08, 4.7], "1100 to 1200": [0.7, 0.089, 0.0, 0.05, 1.1]}}, "dielectric_response": {"method": "Perturbation theory in r²SCAN+rVV10 by our DFT code, on a shifted 2×2×2 mesh, with the ions' part from the harmonic modes at Γ. One soft mode can dominate that part in a cell, so these are medians over every cell.", "known_error": "These weren't themselves checked against measurements. In 356 oxide cells both constants were a median 2% above those of a method in VASP, whose static constant erred by about 25% against measured oxides. That one was 1.6 to 1.8 times too high for five of nine films with much La or Zr, and only 0.4 to 0.6 of the four highest measured constants, those of Nb₂O₅, SrTa₂O₆, LaLuO₃ and a bismuth borate.", "electronic_dielectric_constant": 3.97, "static_dielectric_constant": 16.0, "mean_born_charges_e": {"Hf": 5.36, "O": -2.34, "Si": 3.93, "Ta": 6.0, "Ti": 4.93}}, "run_times": ["r²SCAN+rVV10 relaxation, perturbation theory with a field and Allen–Feldman sums in our DFT code, 6 runs (102 atoms): 540 to 684 s each on 16 vCPUs (AMD EPYC)."]}